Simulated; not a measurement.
{"formula": "CuS", "space_group": "F-43m", "property": "orbital make-up of the electronic states", "method": {"name": "r²SCAN, with Löwdin's projections of the states", "program": "our DFT code", "known_error": "In our tests on 61 crystals, our DFT code and VASP agreed within 0.05 eV on a centre and 1 point on a share nine times in ten, but another choice of orbitals often changes a share by 10 to 60% of itself, and typically moves a centre by 0.1 eV, or by 0.3 for an early metal's d and 0.7 for a metal's p."}, "notes": ["Our DFT code projects the states on free atoms' orbitals, made orthogonal by Löwdin's method, and our own script averages over energy, so counts and shares are approximate.", "A shell's centre is the mean energy of the middle 80% of its filled states, over all its element's atoms, and its marks are the means around their 10% and 90% points. Its count includes its share of the bonds, so a formally empty shell has one too.", "Energies are from the Fermi level, and states are counted down to −12 eV, or −17 for S 3p. A shell may have gaps between its marks, so its centre is a mean and needn't be a level. Weight in a distant band can pull a mark far out, and the centre too.", "Densities of states are of both spins, and are converged to about 5%, except beside narrow peaks and in dips. Those at the Fermi level are averaged over about 0.1 eV, so beside a steep edge they take in its tail.", "The rest of the states lies in shells that aren't named, such as most elements' outer s, or in no orbital, as between the atoms. Most metals' empty p shells aren't projected on, so their neighbours' counts and shares take in part of that weight."], "caution": "The crystal's structure or ground state is in some doubt; see the notes after the results.", "values": {"filled_shells": {"Cu 3d": {"electrons_per_atom": 9.5, "centre_eV": -2.76, "lower_mark_eV": -4.4, "upper_mark_eV": -1.1}, "S 3p": {"electrons_per_atom": 4.8, "centre_eV": -3.55, "lower_mark_eV": -5.5, "upper_mark_eV": -0.5}}, "states_at_the_fermi_level_per_eV_per_atom": 0.82, "mean_states_per_eV_per_atom_in_ranges_from_the_fermi_level": {"−1.5 to 0 eV": 0.96, "−0.3 to 0 eV": 0.86, "0 to 0.3 eV": 0.71, "0 to 1.5 eV": 0.33}, "shares_at_the_fermi_level_percent": {"S 3p": 57, "Cu 3d": 38, "the rest": 4}, "states_at_the_fermi_level_per_eV_per_atom_of_its_element": {"Cu 3d": 0.63, "S 3p": 0.94}}, "structure": {"cell": {"a": 5.165}, "sites": [["Cu", "4a", 0, 0, 0], ["S", "4c", 0.25, 0.25, 0.25]], "relaxed_in": "r²SCAN", "starting_structure": "a calculated one from the Materials Project"}, "ground_state": {"method": "r²SCAN", "program": "our DFT code", "energy_above_hull_meV_per_atom": 15, "magnetic_order": "none"}, "notes_on_the_results": {"notes": ["Within 1.5 eV of the Fermi level the density of states, per eV and atom and averaged over about 0.1 eV, is highest (1.11) at −1.15 eV. It stays above half of that from −2.98 to +0.28 eV, which reaches beyond those 1.5 eV. Within 1.5 eV of the Fermi level it is lowest (0.000) at the upper end of that range.", "The remaining notes are on the crystal's structure and ground state.", "The crystal lies 15 meV per atom above another structure of this formula, one from our own calculations in space group R-3m.", "Another structure of this formula, a measured one (COD 9009723) in space group P6_3/mmc, lies 7 meV per atom below the crystal."]}, "run_times": {"this_property": ["Our DFT code, r²SCAN single point with density of states (2 atoms, 12×12×12 k-mesh, 22×22×22 k-mesh for the density of states): 9 s on 4 vCPUs (Intel Xeon)."]}}